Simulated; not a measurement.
{"fragment": "CH3CH(CH3)O", "formula": "C3H7O", "face": "Mo(110)", "about": "Part of a network of reactions for the thermal atomic layer deposition of Mo on itself. The slab was cut from the crystal at rev-vdW-DF2's lattice (a = 3.149 Å), and is 6.7 Å thick, with its lowest 50% of atoms held. In rev-vdW-DF2's tests of this slab with Cl, CO and an adatom, a finer k-mesh than the energies' moved an energy of adsorption by up to 0.03 eV (1.5%), a wider cell (where the site was the same) by 0.02 eV (0.8%), and more held layers by 0.02 eV (0.9%), where the percentages are of those energies' mean size. ", "method": "Plane-wave PAW DFT. rev-vdW-DF2 made the structures and vibrations, from starts that learned potentials proposed, and r²SCAN+rVV10, optB88-vdW and RPBE are single points on those structures. optB88-vdW is close kin to rev-vdW-DF2, so their agreement shows little, and RPBE has no dispersion, so it binds large fragments too weakly. A star marks what is adsorbed. Each fragment is alone in its cell on a clean face, where a film that grows is crowded and rough. Energies are electronic, with no zero-point energy unless they say so. The slab is Mo64, with its lowest 32 atoms held, in a cell of 1.12 nm² by 25 Å, with a dipole correction. Its k-mesh is 2×2 shifted for structures and 3×3 for energies, which are extrapolated from a Gaussian smearing of 0.2 eV. Each energy had a search for lower electronic states. rev-vdW-DF2's also tested for a magnet, and the other methods have spin only where it found one. Free molecules and solids were relaxed in rev-vdW-DF2 too, in cells and meshes of their own, and each method has one cutoff for them and the slab. Atoms count as bonded within 1.22 times the sum of their covalent radii plus 0.1 Å, and hollows of different stacking aren't told apart. Wavenumbers are with the slab held still, so by the reduced mass the stretch of a bond to one of its atoms is too low, by up to about half where that atom is much the lighter.", "search": "The learned potential PET-MAD relaxed 112 starts, which were made by docking it at random sites. It then tried 64 changes to the lowest. Another learned potential relaxed 144 more starts. DFT relaxed 4 of the proposed structures.", "known_errors": ["Against 9 binding energies of H, O and small molecules on Ru, Rh and Ir, derived from measurements, the mean absolute error was 0.33 eV (29% of the mean size) in rev-vdW-DF2, 0.49 (43%) in r²SCAN+rVV10, 0.33 (29%) in optB88-vdW and 0.29 (25%) in RPBE. In rev-vdW-DF2, all of them were too strong. RPBE's error is mostly that of NH₃ and two alkanes, which it binds too weakly or not at all. In rev-vdW-DF2, 7 differences between them of over 0.2 eV (0.61 on average) were 25% off, and 100% had the right sign. So rev-vdW-DF2 missed our pass mark (0.2 eV and 25%, with differences under 50% off and 85% right in sign). Trends between faces are barely tested. No measured case had a halogen, a precursor or a large ligand, or was on Mo or a compound.", "A random 75 early fragments were searched again, about three times as hard and from another seed. In rev-vdW-DF2 that found a state over 0.1 eV lower (3% of a mean formation energy) in 6 of them, by at most 0.8 eV. The larger ones among them had had about 50 to 65 starts on PET-MAD, where later ones have 112."], "first_starts_that_became_something_else_on_PET-MAD": {"CH3CHO* + CH3*": 4}, "formation_energy_eV": {"reaction": "3 CH4(g) + H2O(g) → CH3CH(CH3)O* + 3.5 H2(g)", "rev-vdW-DF2": 0.23, "r²SCAN+rVV10": 0.29, "optB88-vdW": 0.1, "RPBE": 1.69, "range": "1.59 eV, 275% of their mean size (0.19 eV without RPBE)", "signs": "agree"}, "in_rev-vdW-DF2": {"bonded": "O to 3 Mo", "bonds_to_the_slab_Å": {"O11–Mo(s)": [2.14, 2.22, 2.22]}, "own_bonds_Å": {"C1–C5": 1.52, "C5–C7": 1.51, "C5–O11": 1.48}, "bader_charge_e": -0.64, "bader_charges_e": {"C1": 0.01, "C5": 0.41, "C7": 0.01, "O11": -1.12}, "work_function_eV": {"clean": 4.84, "with_it": 4.15}, "d_band_centre_of_the_bonded_atoms_when_clean_eV": -0.21, "largest_move_of_a_slab_atom_Å": 0.11, "wavenumbers_cm-1": "33 60 77 193 210 226 240 299 388 476 517 772 878 906 915 1066 1124 1150 1293 1318 1349 1363 1419 1420 1432 1444 2918 2923 2929 2985 2992 3009 3015", "structure_Å": "C1 0.00 0.00 3.43; H2 -0.06 -0.07 4.53; H3 1.00 0.38 3.16; H4 -0.12 -1.01 3.01; C5 -1.08 0.93 2.91; H6 -2.08 0.53 3.13; C7 -0.95 2.35 3.43; H8 0.03 2.78 3.16; H9 -1.74 3.00 3.02; H10 -1.03 2.35 4.53; O11 -1.00 0.95 1.43; Mo(s) 0.52 1.79 0.05; Mo(s) -2.32 1.89 0.03; Mo(s) -1.28 -0.75 0.05"}, "run_times": ["a search for a fragment's poses with the learned potential PET-MAD (75 atoms): 384 s on 16 vCPUs (AMD EPYC).", "relaxations with a learned potential, and not DFT (75 atoms): 33 s on one shared H100.", "rev-vdW-DF2 relaxation of a slab, 5 runs (64 to 75 atoms): 29 to 337 s each on 16 vCPUs (AMD EPYC).", "rev-vdW-DF2 single point on a slab, with a search for lower electronic states, 3 runs (64 to 75 atoms): 20 to 380 s each on 16 vCPUs (AMD EPYC).", "r²SCAN+rVV10 single point on a slab, with a search for lower electronic states, 2 runs (64 to 75 atoms): 140 to 166 s each on 16 vCPUs (AMD EPYC).", "optB88-vdW single point on a slab, with a search for lower electronic states, 2 runs (64 to 75 atoms): 41 to 92 s each on 16 vCPUs (AMD EPYC).", "RPBE single point on a slab, with a search for lower electronic states, 2 runs (64 to 75 atoms): 45 to 67 s each on 16 vCPUs (AMD EPYC).", "rev-vdW-DF2 force constants of an adsorbate by finite differences in the DFT code, 2 runs (75 atoms): 532 to 670 s each on 16 vCPUs (AMD EPYC)."]}